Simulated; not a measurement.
{"formula": "FrFeF3", "space_group": "C2/m", "property": "refractive index and optical absorption", "method": {"name": "r²SCAN+U by independent particles, moved to HSE06's gap, without excitons, local fields, phonons or spin–orbit coupling", "program": "dft", "known_error": "We have no test on magnets, and in our tests on 54 other crystals with direct gaps over 1.2 eV, it missed the refractive index measured below the gap by 3% on average."}, "notes": ["In a magnet one shift for all transitions is crude, and those within an ion's own shell, which colour many such crystals, are missing.", "The onsets share the error of HSE06's gap. In our tests on 44 magnetic insulators of 3d metals, HSE06 missed the measured gap, mostly an edge of absorption, by 0.7 eV on average, and was usually too wide.", "The remaining notes are on the crystal's structure and ground state.", "Nearly all the compounds of Fr from which the hull is built are copies of like elements' compounds, so a missing competing phase is likelier than usual.", "In our tests on five chlorides and bromides, the gap in r²SCAN with a U was up to 1.5 eV too narrow. We have tested no fluoride, whose gap may be several eV too narrow.", "r²SCAN+U can choose the wrong magnetic order, or give one to a crystal that really has none.", "With a U, an order of the d orbitals can distort a crystal far more than it really does."], "caution": "Some of these results are doubtful; see the notes after them.", "values": {"refractive_index_at_long_wavelengths": 1.61, "electronic_permittivity": 2.59, "refractive_index_at_589_nm": 1.62, "refractive_index_at_589_nm_by_polarisation": {"along b": 1.62, "at 10° from a": 1.62, "at 38° from c": 1.64}, "birefringence_at_long_wavelengths": 0.017, "birefringence_at_589_nm": 0.02, "abbe_number": 60, "onset_of_direct_absorption_at_1_per_μm_eV": 3.84, "onset_above_band_gap_eV": 0.29, "onset_of_direct_absorption_at_10_per_μm_eV": 7.61, "direct_absorption_at_589_nm_per_μm": 0, "efficiency_of_an_ideal_solar_cell_0.5_μm_thick_by_direct_absorption_percent": 0.2}, "structure": {"cell": {"a": 11.022, "b": 6.376, "c": 8.592, "beta": 117.67}, "sites": [["Fr", "2a", 0, 0, 0], ["Fr", "4i", 0.214, 0, 0.6406], ["Fe", "2d", 0, 0.5, 0.5], ["Fe", "4i", 0.3781, 0, 0.1321], ["F", "2b", 0, 0.5, 0], ["F", "4e", 0.25, 0.25, 0], ["F", "4i", 0.3004, 0, 0.3248], ["F", "8j", 0.0097, 0.2865, 0.3157]], "relaxed_in": "r²SCAN+U (U = 2.5 eV on Fe)", "starting_structure": "a guess, made by putting other elements into another crystal's structure, with its cell estimated from like compounds, by learned potentials and a fit to DFT's volumes"}, "ground_state": {"method": "r²SCAN+U", "program": "dft", "energy_above_hull_meV_per_atom": 0, "magnetic_order": "antiferromagnetic"}, "notes_on_the_results": {"notes": ["Every transition is moved up by 0.50 eV, which makes the least direct gap 3.57 eV, as in HSE06. That is also its band gap, to within 0.02 eV.", "The transition across r²SCAN+U's least direct gap is forbidden or nearly so: its Kane energy 2|p|²/m is under 0.01 eV. No transition at that point up to 3.0 eV higher has a mean Kane energy of 1 eV.", "Some polarisation reaches 1 per μm at 3.67 eV, but from 4.99 to 5.63 eV none does, and only at 6.19 eV do they all. The first polarisation lies perpendicular to the ab plane and the last at 13° from c, 38° apart. In between, the strongest absorption falls back to 0.01 per μm, at 3.76 eV.", "Up to 11 eV, the mean ε₂, smoothed by 0.1 eV, has a peak of 0.11 at 4.3 eV.", "A weaker band lies below the main absorption, and the onset at 1 per μm may be either's.", "The remaining notes are on the crystal's structure and ground state.", "The crystal's relaxation began in space group R-3m with 15 atoms in the primitive cell, and didn't keep that symmetry."]}, "run_times": {"this_property": ["HSE06 single point with band energies, 2 runs (30 atoms, 12 k-points, bands at 3 k-points, spin-polarised): 84 s to 1.8 min each on 32 vCPUs (Intel Xeon).", "PBEsol+U single point, 2 runs (30 atoms, 9 k-points, spin-polarised): 51 to 91 s each on 4 vCPUs (Intel Xeon).", "PBEsol+U search for the lowest filling of the orbitals (30 atoms, 9 k-points, spin-polarised, light settings): 55 s on 16 vCPUs (AMD EPYC).", "r²SCAN+U single point with independent-particle optics, 2 runs (30 atoms, 84 k-points, spin-polarised): 3.0 min (1 k-point for the optics, 82 empty bands) and 22 min (136 empty bands, k·p interpolation between the k-points) on 16 vCPUs.", "Together these used 8.8 vCPU-hours."]}}